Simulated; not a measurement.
{"formula": "EuRh2", "space_group": "Fd-3m", "property": "surface energy and work function", "of": {"face": "(1 1 1)", "termination": "half a plane of Rh, with Eu at 0.55 Å beneath it as cut"}, "method": {"name": "r²SCAN on a slab", "program": "dft", "known_error": "In our r²SCAN tests on four faces of Fe and Ni, work functions were 0.25 to 1.0 eV too low, and Fe's mean surface energy matched measurement; other magnets' are untested."}, "notes": ["The slab was started in the crystal's magnetic order, and no other was tried at the face.", "The surface stress is rough: in our test on one face of a metal, it went from 0.8 to 1.9 N/m with the mesh and the thickness.", "The moments are sizes, for each element's outermost atoms, however deep those lie. Each is within a sphere whose radius is about 0.4 of its atom's shortest bond, so a change in that bond at the face changes the value by that alone.", "The cut leaves half of one plane on each side, and a face that ends in a whole plane can have very different values.", "The cut breaks 36.1 Eu–Rh (3.15 Å), 12.0 Eu–Eu (3.29 Å) and 12.0 Rh–Rh (2.68 Å) bonds per nm², for the two new faces together.", "The slab is bare and stoichiometric. A learned potential (PET-OMat) chose its cut and starting positions, from which r²SCAN relaxed it. A reconstruction may have been missed, and no other thickness was tried.", "The remaining notes are on the crystal's structure and ground state.", "r²SCAN puts Eu's filled 4f levels too high, which narrows the gap of a compound of divalent Eu or closes it, and its volume can be 5% too small. It also binds trivalent Eu too weakly, by about 0.6 eV for each Eu atom beyond its usual error, in our test against measurement.", "r²SCAN can give a metal moments that are too large, or that the real one lacks, and can choose the wrong order."], "structure": {"origin_choice": 2, "cell": {"a": 7.591}, "sites": [["Eu", "8a", 0.125, 0.125, 0.125], ["Rh", "16d", 0.5, 0.5, 0.5]], "relaxed_in": "r²SCAN", "starting_structure": "a measured one from the Crystallography Open Database", "slab": {"atoms": 36, "thickness_A": 13.1, "surface_cell": {"a": 5.37, "b": 9.3, "gamma": 90.0}}}, "values": {"surface_energy_J_per_m2": 1.52, "work_function_eV": 2.54, "tensile_surface_stress_averaged_over_directions_N_per_m": 2.6, "outer_atoms_move_out_from_slab_middle_A": {"Rh": -0.18}, "moment_within_spheres_of_topmost_atoms_μB": {"Rh": 0.5, "Eu": 6.83}, "their_moment_within_spheres_in_the_crystal_μB": {"Rh": 0.37, "Eu": 6.71}}, "ground_state": {"method": "r²SCAN", "program": "dft", "energy_above_hull_meV_per_atom": 0, "magnetic_order": "ferromagnetic"}, "notes_on_the_results": {"notes": ["Another cut of this face gives 1.53 J/m², as the mean of its two sides."]}, "run_times": {"this_property": ["The learned potential PET-OMat, first guess at the structure, which DFT may not use (6 atoms): 11 s on 4 vCPUs (Intel Xeon).", "The learned potential PET-OMat, screening and relaxations of candidate slabs, 3 runs (at most 96 atoms): from 45 s (1 face) to 81 s (7 faces) on 16 vCPUs, summing to 3.2 min.", "r²SCAN relaxation in a fixed cell, 6 runs (spin-polarised, cell with vacuum): from 32 s (18 atoms, 49 k-points, 5 steps) to 6.9 min (60 atoms, 16 k-points, 5 steps) on 16 vCPUs (AMD EPYC), summing to 16 min.", "r²SCAN single point, 10 runs (spin-polarised): from 76 s (18 atoms, 121 k-points, cell with vacuum) to 7.3 min (60 atoms, 36 k-points, cell with vacuum) on 16 vCPUs, summing to 30 min.", "r²SCAN single point, 2 runs (6 atoms, spin-polarised): 1.9 min (1,815 k-points) and 3.4 min (1,914 k-points) on 4 vCPUs (AMD EPYC).", "Together these used 13 vCPU-hours.", "These runs were for 6 cuts of its faces together."]}}